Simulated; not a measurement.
{"formula": "Sr2ZnWO6", "space_group": "P2_1/c", "property": "electric field gradients and quadrupole couplings", "method": {"name": "r²SCAN", "program": "dft", "known_error": "In our tests on 74 crystals, 83 quadrupole couplings of various elements lay typically 10% from the measured ones, and within 25% four times in five, though small ones can be far off."}, "notes": ["The gradients are for atoms at rest. Vzz is the tensor's principal value of largest size. A coupling is the size of eQVzz/h, for the isotope's tabulated quadrupole moment Q (Stone, IAEA, INDC(NDS)-0833, 2021). A site's number counts its element's sites in the structure's order.", "Spin–orbit coupling is left out, which can move the gradients at and beside W. In our tests it moved some heavy elements' by next to nothing, and Bi's in Bi₂Se₃ by over half.", "We haven't compared a gradient at W with measurement, so the known error doesn't cover it.", "The remaining notes are on the crystal's structure and ground state.", "In a wide-gap oxide of Ti, V, Nb, Ta, Mo or W, the gap in r²SCAN is typically 0 to 15% below the measured edge of absorption, by our tests.", "With spin–orbit coupling a gap in r²SCAN is usually too narrow, so it needn't be nearer the real one than the gap without."], "values": {"sites": {"Sr": {"Vzz_1e21_V_per_m2": -3.33, "asymmetry": 0.56, "isotope": "87Sr", "quadrupole_coupling_size_MHz": 24.5, "highest_NQR_line_MHz": 3.98}, "Zn": {"Vzz_1e21_V_per_m2": 0.34, "asymmetry": 0.18, "Vzz_axis": "at 52° to its shortest bond (to O)", "isotope": "67Zn", "quadrupole_coupling_size_MHz": 0.999, "highest_NQR_line_MHz": 0.298}, "W": {"Vzz_1e21_V_per_m2": 1.43, "asymmetry": 0.65}, "O1": {"Vzz_1e21_V_per_m2": 2.57, "asymmetry": 0.32, "isotope": "17O", "quadrupole_coupling_size_MHz": 1.59, "highest_NQR_line_MHz": 0.468}, "O2": {"Vzz_1e21_V_per_m2": 2.51, "asymmetry": 0.28, "isotope": "17O", "quadrupole_coupling_size_MHz": 1.55, "highest_NQR_line_MHz": 0.459}, "O3": {"Vzz_1e21_V_per_m2": 2.56, "asymmetry": 0.29, "isotope": "17O", "quadrupole_coupling_size_MHz": 1.58, "highest_NQR_line_MHz": 0.467}}}, "structure": {"cell": {"a": 5.627, "b": 5.607, "c": 9.713, "beta": 125.35}, "sites": [["Sr", "4e", 0.2524, 0.0171, 0.7495], ["Zn", "2a", 0, 0, 0], ["W", "2d", 0.5, 0, 0.5], ["O", "4e", 0.2077, 0.0064, 0.2609], ["O", "4e", 0.2665, 0.7172, 0.0273], ["O", "4e", 0.3125, 0.2373, 0.0278]], "relaxed_in": "r²SCAN", "starting_structure": "a calculated one from the Materials Project"}, "ground_state": {"method": "r²SCAN", "program": "dft", "energy_above_hull_meV_per_atom": 0, "magnetic_order": "none"}, "notes_on_the_results": {"notes": ["The remaining notes are on the crystal's structure and ground state.", "The crystal's relaxation began in space group P-1 with 40 atoms in the primitive cell, and ended within 0.03 Å of the higher symmetry of space group P2_1/c."]}, "run_times": {"this_property": ["r²SCAN single point with electric field gradients (20 atoms, 150 k-points): 16 s on 16 vCPUs (Intel Xeon)."]}}